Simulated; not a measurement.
{"formula": "V2Mn3Ru3", "space_group": "R3m", "property": "Mössbauer parameters", "of": {"nucleus": "99Ru"}, "method": {"name": "r²SCAN", "program": "dft", "known_error": "In our tests its isomer shifts missed 11 measured ones by 0.06 mm/s on average, of a range of 1.9."}, "notes": ["The parameters are for atoms at rest. Velocities are for the γ ray of 89.4 keV. The coupling is eQVzz, for the excited level's tabulated quadrupole moment Q of +231 mb (Stone, IAEA, INDC(NDS)-0833, 2021). A site's number counts its element's sites in the structure's order.", "The hyperfine field rests on the calculated magnetic order, leaves out its orbital and dipolar parts, which can be as large, and isn't given as a value. In our tests on two oxides, with parallel spins, it was 0.9 and 2.9 times the measured one.", "The isomer shift is against Ru metal, from the density at the nucleus by a straight line that is fitted to the measured shifts of 11 sites. Four of those are complex ions, which we calculated in salts of our own choice. We haven't compared this nucleus's calculated couplings with measured ones.", "The gradients are those of the magnetic state, whose order, uneven filling of the orbitals or slight distortion can give a site a gradient or an asymmetry that the structure's symmetry forbids.", "The remaining notes are on the crystal's structure and ground state.", "r²SCAN can give a metal moments that are too large, or that the real one lacks, and can choose the wrong order.", "r²SCAN's large moments on Mn made several metals' volumes over 5% too large in our tests."], "values": {"sites": {"Ru1": {"isomer_shift_mm_per_s": -0.04, "quadrupole_coupling_mm_per_s": 0.15, "Vzz_1e21_V_per_m2": 1.95, "asymmetry": 0, "Vzz_axis": "along c (along its bonds to Mn and V)", "contact_hyperfine_field_T": null}, "Ru2": {"isomer_shift_mm_per_s": -0.05, "quadrupole_coupling_mm_per_s": 0.04, "Vzz_1e21_V_per_m2": 0.53, "asymmetry": 0, "Vzz_axis": "along c (along its bonds to Mn and V)", "contact_hyperfine_field_T": null}, "Ru3": {"isomer_shift_mm_per_s": -0.01, "quadrupole_coupling_mm_per_s": -0.03, "Vzz_1e21_V_per_m2": -0.37, "asymmetry": 0, "Vzz_axis": "along c (along its bonds to Mn and V)", "contact_hyperfine_field_T": null}}, "mean_isomer_shift_mm_per_s": -0.04}, "structure": {"cell": {"a": 4.241, "c": 20.76}, "sites": [["V", "3a", 0, 0, 0], ["V", "3a", 0, 0, 0.5023], ["Mn", "3a", 0, 0, 0.1253], ["Mn", "3a", 0, 0, 0.2511], ["Mn", "3a", 0, 0, 0.7524], ["Ru", "3a", 0, 0, 0.3784], ["Ru", "3a", 0, 0, 0.6281], ["Ru", "3a", 0, 0, 0.8757]], "relaxed_in": "r²SCAN", "starting_structure": "a calculated one from the Alexandria database"}, "ground_state": {"method": "r²SCAN", "program": "dft", "energy_above_hull_meV_per_atom": 39, "magnetic_order": "ferrimagnetic"}, "notes_on_the_results": {"notes": ["At Ru1 the calculation gives a contact hyperfine field of −15.6 T, counted as positive along the crystal's net spin moment.", "At Ru2 the calculation gives a contact hyperfine field of −19.5 T, counted as positive along the crystal's net spin moment.", "At Ru3 the calculation gives a contact hyperfine field of −18.9 T, counted as positive along the crystal's net spin moment.", "By Löwdin's projections, Ru1's d orbitals hold 7.50 electrons, and dxy + dx²−y² − (dxz + dyz)/2 − dz² is +0.03, with z along the axis of Vzz; Ru2's d orbitals hold 7.46 electrons, and dxy + dx²−y² − (dxz + dyz)/2 − dz² is +0.02, with z along the axis of Vzz; Ru3's d orbitals hold 7.49 electrons, and dxy + dx²−y² − (dxz + dyz)/2 − dz² is 0.00, with z along the axis of Vzz. These counts move charge from anions to cations, so they compare only between sites with like neighbours, and to about 0.03 electron. A positive imbalance makes Vzz more positive, but uneven p orbitals, which aren't counted, often outweigh it."]}, "run_times": {"this_property": ["r²SCAN single point with electric field gradients, 2 runs (8 atoms, spin-polarised): 66 s (1,728 k-points) and 2.8 min (4,000 k-points) on 16 vCPUs (AMD EPYC).", "r²SCAN single point (8 atoms, 864 k-points, spin-polarised): 3.2 min on 4 vCPUs (AMD EPYC).", "Together these used 76 vCPU-minutes."]}}